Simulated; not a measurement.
{"formula": "AgGaSnSe4", "space_group": "I-4", "property": "infrared spectrum", "method": {"name": "r²SCAN+rVV10, from the harmonic vibrations at Γ and the Born charges, with the response to a field in r²SCAN", "program": "dft", "known_error": "In our tests of r²SCAN on 200 measured infrared and Raman lines of 41 crystals, half of the frequencies were within 1.6% and nine in ten within 7%, soft ones worst, but no intensity was compared with a measurement."}, "notes": ["By symmetry, the optical modes are 3A, seen in Raman spectra alone; and 5B + 5E, seen in both Raman and infrared spectra.", "Only a few kinds of bond are examined in naming a mode's motion, so it may also stretch others.", "The lines are at their harmonic, transverse frequencies. Stability away from Γ wasn't calculated. Intensities are areas, averaged over directions and for a mole of the formula as it's written. A relative one has the largest as 100, and is null where symmetry forbids the line. Brackets give the direction of the field that is absorbed. Only the main shares of the kinetic energy are given.", "The values leave out spin–orbit coupling.", "The remaining notes are on the crystal's structure and ground state.", "r²SCAN+rVV10 puts Cu's and Ag's filled d levels too high, so such a compound's gap is typically 0.6 to 1.1 eV too narrow, and can close."], "structure": {"cell": {"a": 5.834, "c": 10.883}, "sites": [["Ag", "2a", 0, 0, 0], ["Ga", "2b", 0, 0, 0.5], ["Sn", "2c", 0, 0.5, 0.25], ["Se", "8g", 0.2153, 0.2519, 0.6329]], "relaxed_in": "r²SCAN+rVV10", "starting_structure": "a calculated one from the Materials Project"}, "values": {"infrared_active_lines": 10, "strongest_line_cm-1": 230, "its_intensity_km_per_mol": 514, "total_intensity_km_per_mol": 1095, "highest_polar_longitudinal_frequency_cm-1": 264, "lines": [{"frequency_cm-1": 46, "symmetry": "E (⊥ c)", "relative_intensity": 1, "raman_active": true, "kinetic_energy": "Ag 47%, Se 40%"}, {"frequency_cm-1": 62, "symmetry": "B (∥ c)", "relative_intensity": 0, "raman_active": true, "kinetic_energy": "Ag 59%, Se 19%"}, {"frequency_cm-1": 92, "symmetry": "E (⊥ c)", "relative_intensity": 1, "raman_active": true, "kinetic_energy": "Se 49%, Ga 30%, Sn 19%"}, {"frequency_cm-1": 109, "symmetry": "B (∥ c)", "relative_intensity": 7, "raman_active": true, "kinetic_energy": "Se 58%, Sn 36%"}, {"frequency_cm-1": 131, "symmetry": "A", "relative_intensity": null, "raman_active": true, "kinetic_energy": "Se 100%"}, {"frequency_cm-1": 144, "symmetry": "E (⊥ c)", "relative_intensity": 13, "raman_active": true, "kinetic_energy": "Se 61%, Ag 35%"}, {"frequency_cm-1": 157, "symmetry": "B (∥ c)", "relative_intensity": 10, "raman_active": true, "kinetic_energy": "Se 60%, Ag 20%, Ga 18%"}, {"frequency_cm-1": 174, "symmetry": "A", "relative_intensity": null, "raman_active": true, "kinetic_energy": "Se 100%"}, {"frequency_cm-1": 199, "symmetry": "A", "relative_intensity": null, "raman_active": true, "kinetic_energy": "Se 100%"}, {"frequency_cm-1": 211, "symmetry": "B (∥ c)", "relative_intensity": 32, "raman_active": true, "kinetic_energy": "Se 65%, Sn 34%", "motion": "stretches Sn–Se"}, {"frequency_cm-1": 230, "symmetry": "E (⊥ c)", "relative_intensity": 100, "raman_active": true, "kinetic_energy": "Se 54%, Sn 31%", "motion": "stretches Sn–Se"}, {"frequency_cm-1": 241, "symmetry": "E (⊥ c)", "relative_intensity": 21, "raman_active": true, "kinetic_energy": "Se 43%, Ga 42%", "motion": "stretches Ga–Se"}, {"frequency_cm-1": 251, "symmetry": "B (∥ c)", "relative_intensity": 27, "raman_active": true, "kinetic_energy": "Ga 54%, Se 46%", "motion": "stretches Ga–Se"}]}, "ground_state": {"method": "r²SCAN+rVV10", "program": "dft", "energy_above_hull_meV_per_atom": 10, "magnetic_order": "none"}, "notes_on_the_results": {"notes": ["The Born charges, as means over directions and each element's atoms, are 1.04 for Ag, 2.68 for Ga, 3.09 for Sn and −1.70 for Se. A line's dipole needn't follow from the mean Born charges, since their principal values run from −2.62 to −1.03 for Se."]}, "run_times": {"this_property": ["r²SCAN+rVV10 finite-difference Γ-point phonons with their ground state (7 atoms, 128 k-points): 2.0 min on 16 vCPUs (Intel Xeon).", "r²SCAN DFPT permittivity and Born charges with their ground state (7 atoms, 128 k-points, 432-point k-mesh for the density and further k-points of its own for the field's response): 70 s on 16 vCPUs (Intel Xeon).", "Together these used 51 vCPU-minutes."]}}